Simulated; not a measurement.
{"formula": "SrAlH5", "space_group": "Pbcm", "property": "electronic permittivity and Born charges", "method": {"name": "HSE06 perturbation theory, with the ions held, on the structure from r²SCAN", "program": "dft", "known_error": "In our tests of HSE06 on 19 crystals without moments, the electronic permittivity was typically 2% from the measured one, and at worst 35% too low."}, "notes": ["The indices and the reflectance, at normal incidence, hold well below the gap and above the vibrations, and the polarisability is by Clausius and Mossotti's relation. A single permittivity is a mean over directions, and the single index and the reflectance follow from the mean electronic permittivity. The principal indices are listed lowest first, and the birefringence is their spread.", "Tensors have x along a and y in the plane of a and b, and a Born tensor is that of the atom at its site's listed position, with a row for each direction of the field. An element's sites are numbered in the structure's order.", "The structure's stability wasn't tested in HSE06.", "The remaining notes are on the crystal's structure and ground state.", "A real form can lie above another if it is made at high pressure or temperature. DFT can also misrank two forms, as r²SCAN puts rutile above anatase, and hcp Co above bcc.", "The gap in r²SCAN is typically 20 to 30% too narrow, by our tests."], "caution": "Some of these results are doubtful; see the notes after them.", "structure": {"cell": {"a": 4.633, "b": 12.482, "c": 5.023}, "sites": [["Sr", "4d", 0.2227, 0.0966, 0.25], ["Al", "4d", 0.2212, 0.8358, 0.25], ["H", "4c", 0.9527, 0.25, 0], ["H", "4d", 0.0993, 0.4077, 0.25], ["H", "4d", 0.4871, 0.2617, 0.25], ["H", "8e", 0.3185, 0.5785, 0.5022]], "relaxed_in": "r²SCAN", "starting_structure": "a measured one, of the deuterated compound, from the Crystallography Open Database"}, "values": {"electronic_permittivity": 4.18, "refractive_index": 2.04, "principal_refractive_indices": [2.009, 2.051, 2.071], "birefringence": 0.062, "reflectance_below_the_gap": 0.118, "electronic_polarisability_Å3_per_formula_unit": 8.92, "electronic_permittivity_tensor": [[4.04, 0, 0], [0, 4.21, 0], [0, 0, 4.29]], "born_charges_e": [{"site": "Sr", "mean": 2.44, "tensor": [[2.45, 0.02, 0], [0.01, 2.49, 0], [0, 0, 2.37]]}, {"site": "Al", "mean": 2.2, "tensor": [[1.81, -0.02, 0], [0.1, 2.3, 0], [0, 0, 2.48]]}, {"site": "H1", "mean": -0.99, "tensor": [[-0.71, 0, 0], [0, -1.05, -0.31], [0, -0.34, -1.19]]}, {"site": "H2", "mean": -0.98, "tensor": [[-0.94, -0.12, 0], [-0.14, -0.95, 0], [0, 0, -1.05]]}, {"site": "H3", "mean": -0.86, "tensor": [[-0.91, -0.2, 0], [-0.16, -0.89, 0], [0, 0, -0.77]]}, {"site": "H4", "mean": -0.91, "tensor": [[-0.85, 0.03, 0.1], [0.04, -0.95, -0.09], [0.15, -0.1, -0.92]]}]}, "ground_state": {"method": "r²SCAN", "program": "dft", "energy_above_hull_meV_per_atom": 8, "magnetic_order": "none"}, "notes_on_the_results": {"notes": ["Those differ slightly, which adds to the error of any difference between the runs, and can by itself fail a check.", "The field's k-mesh was a little too coarse. So HSE06's response is corrected by two thirds of the change that r²SCAN shows from that mesh to a converged one, since HSE06's electronic permittivity changed by about that share in our tests. Uncorrected, the mean electronic permittivity is 4.13.", "The remaining notes are on the crystal's structure and ground state.", "The crystal lies 8 meV per atom above another structure of this formula, one from the Materials Project in space group P2_12_12_1."]}, "run_times": {"this_property": ["HSE06 single point (28 atoms, 12 k-points): 8 s on 16 vCPUs (AMD EPYC).", "HSE06 DFPT permittivity and Born charges with their ground state (28 atoms, 12 k-points): 5.8 min on 16 vCPUs (AMD EPYC).", "r²SCAN DFPT permittivity and Born charges with their ground state (28 atoms, 12 k-points): 12 s on 16 vCPUs (AMD EPYC).", "r²SCAN DFPT permittivity and Born charges with their ground state (28 atoms, 32 k-points, further k-points of its own for the field's response): 14 s on 16 vCPUs (AMD EPYC).", "Together these used 1.7 vCPU-hours."]}}